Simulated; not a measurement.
{"title": "On bare α-Al₂O₃(0001), one Al atom takes 2 HCOO", "sort": "removal by an acid", "process": "A model of a step in thermal atomic layer etching. Materials and reagents are varied systematically, so this pair needn't be a known or workable etch.", "surface": "bare α-Al₂O₃(0001). The reacting atom is one of the top Al atoms, chosen for its low coordination. It starts with 3 O as neighbours.", "notation": "Each energy is that of its equation's right side less the left, so it's negative where energy is released. What isn't in square brackets is a gas.", "series": [{"series": "On oxides, a metal atom takes 2 HCOO", "what_changes": "the surface", "here": "bare α-Al₂O₃(0001)"}, {"series": "On bare α-Al₂O₃(0001), one Al atom takes 2 of an anionic ligand", "what_changes": "the ligand", "here": "HCOO"}, {"series": "On bare α-Al₂O₃(0001), one Al atom takes one HCOO after another", "what_changes": "their number", "here": 2}], "method": {"slab": "The slab was cut from the bulk crystal, with 4 Al–O₃–Al layers, of which the lowest is held. Its back is bare and relaxed. For this record DFT relaxed all but the 35 held atoms of the slab's 140 (Al₅₆O₈₄), in a periodic cell of 12.58 by 12.58 Å at 120° (1.37 nm²) that is 27.5 Å high.", "dft": "Plane-wave PAW DFT in our DFT code, with a cutoff of 570 eV (around which the plane waves fade out), the Γ point alone, Gaussian smearing of 0.02 eV and a dipole correction. Each gas is one molecule in a box, at the same cutoff. Structures were converged on r²SCAN+rVV10's own forces, to 0.03 eV/Å unless a doubt says otherwise, by our optimiser, in which a learned potential only chooses the next point. Each energy is then a single point with a search for lower electronic states, magnetic ones included. The values in HSE06-D3(BJ), rev-vdW-DF2, RPBE and ωB97M-V are such single points on r²SCAN+rVV10's structures, and not those methods' own minima or saddles. RPBE has no dispersion term, so can put a state that dispersion binds, as it does a large adsorbed molecule, far too high.", "search": "Each changed surface was searched with the potential PET-MAD-S 1.6, learned from r²SCAN without spin, with D3(BJ) added, in 432 to 624 relaxations from random starts, short hot dynamics, ligands placed anew, hops of anions and hops of protons. Only forms in which every ligand is whole and bonded to the reacting atom, and no other metal atom has moved by over 1.6 Å, were counted. Those counts include a deeper search, from new starts and with more moves of anions, for the surface with 1 HCOO on its Al atom and 1 H on its O atoms and the surface with 2 HCOO on its Al atom and 2 H on its O atoms. Molecules' shapes and spins were searched with the learned potential OrbMol-v2. DFT relaxed the lowest one or few of each, and its own lowest is given. A lower form may exist."}, "known_errors": ["This sort missed our check against whether acetylacetone etches oxide powders continuously, a little or not at all, which tests only an order. Over 9 cases, the energy of an atom's whole removal from one flat face in r²SCAN+rVV10 put 7 of 20 like pairs (35%) in the measured order, where the mark was 75% and chance gives 50%. So these energies alone don't tell which oxides an acid etches. No other acid was tested. Split afterwards, 4 of 6 pairs of one valence were right, but only 3 of the other 14. The likely reason is that these energies lack the entropy of the gas that is used up, and so favour a metal that takes more ligands.", "A search with twice the effort and another seed led DFT to a form of one of the changed surfaces over 0.1 eV lower in 11 of 46 repeated cases (by up to 1.33 eV). Those repeats were made without any deeper search. On halides, slabs with 1.5 to 2.1 times the atoms changed 12 cases' energies by 0.076 eV on average (2.1% of their mean size), and by at most 0.22. VASP, on the same structures and where it found the same total moments, changed 26 cases' energies by 0.035 eV on average (1.3% of their mean size), and by at most 0.18. A finer k-mesh changed 24 cases' energies by 0.007 eV on average (0.2% of their mean size), and by at most 0.08.", "With two or more ligands on the atom, one search alone can miss a far lower form. ", "Molecules and crystals passed our check of the changes between like cases, against measured or tabulated enthalpies, which include the vibrations that these energies lack. r²SCAN+rVV10's mean errors, with their shares of the enthalpies' mean size, were 0.17 eV (5%) for 19 sublimations of halides, 0.10 eV (9%) for 13 gaseous dimers and adducts, 0.31 eV (33%) for 9 gas reactions that each exchange two to four F for Cl (half of it from InF₃ alone) and 0.33 eV (35%) for 4 reactions that form gaseous acetylacetonates. In the first two groups its values mostly lie above the enthalpies. On r²SCAN+rVV10's structures the four shares were 4, 8, 50 and 52% in HSE06-D3(BJ); 11, 10, 39 and 46% in rev-vdW-DF2; 43, 42, 41 and 53% in RPBE; 4, 5, 35 and 24% in ωB97M-V.", "Energies are electronic ones, extrapolated to no smearing, with no zero-point, thermal or entropy terms and no spin–orbit coupling. They hold for this slab and coverage, and the slab's size wasn't varied for this case.", "These are differences between minima. No barrier was calculated, nor any decomposition of the ligands, and each gas is the one written molecule, though some would condense or form larger ones."], "values": [{"quantity": "energy to take up the last ligand from its acid", "definition": "[the surface with 1 HCOO on its Al atom and 1 H on its O atoms] + HCOOH → [the surface with 2 HCOO on its Al atom and 2 H on its O atoms]", "eV": {"r²SCAN+rVV10": -3.55, "HSE06-D3(BJ)": -3.38, "rev-vdW-DF2": -3.23, "RPBE": -2.33, "ωB97M-V": -3.52}, "agreement": "The 4 methods with dispersion agree on the sign, and span 0.32 eV, or 9% of r²SCAN+rVV10's value. RPBE, without dispersion, has the same sign as r²SCAN+rVV10."}], "notes": ["With 2 HCOO, 1 of the surface's own O has changed site. That state's energy includes this, on which the methods can differ much.", "With 2 HCOO, the Al atom has moved 2.7 Å from its site."], "states": {"about": "All of these are r²SCAN+rVV10's, unless a key names another method. An atom's number is its place in the cell, and a bonded neighbour is any atom within about 1.3 times the sum of the covalent radii. A slab's gap and edges are those of the whole thin slab at its k-points, surface states and underside included, so they aren't the material's own. The dipole is the whole cell's, and is positive where its positive end is on top. Numbers differ from state to state. Positions are those of the reacting atom, its ligands and their bonded neighbours, or of the atoms around a vacancy, with the vacuum along +z.", "each": [{"state": "the starting surface", "formula": "Al₅₆O₈₄", "bonded_neighbours_Å": {"Al139": "O130 1.69, O126 1.69, O118 1.69"}, "bonds_that_tie_it_to_the_surface_Å": {"Al139": [1.69, 1.69, 1.69]}, "bader_charges_e": {"Al139": 2.55}, "gap_eV": {"r²SCAN+rVV10": 5.37, "HSE06-D3(BJ)": 6.18}, "band_edges_from_the_vacuum_eV": {"r²SCAN+rVV10": {"highest_filled": -6.65, "lowest_empty": -1.28}, "HSE06-D3(BJ)": {"highest_filled": -7.37, "lowest_empty": -1.19}}, "dipole_e_Å": 0.01, "positions_Å": "O118 10.56 3.56 12.62; O126 8.71 5.81 12.62; O130 7.69 3.08 12.62; Al139 8.98 4.15 12.76"}, {"state": "the surface with 1 HCOO on its Al atom and 1 H on its O atoms", "formula": "Al₅₆CH₂O₈₆", "other_starts_relaxed_by_dft_lie_higher_by_eV": [0.13, 0.32, 0.33], "bonded_neighbours_Å": {"Al139": "O130 1.68, O126 1.71, O143 1.82, O116 1.84", "H145": "O118 0.96"}, "bonds_that_tie_it_to_the_surface_Å": {"Al139": [1.68, 1.71, 1.84]}, "ligands'_bonds_to_metal_atoms_Å": ["HCOO: O141–Al137 1.86, O143–Al139 1.82"], "rise_from_its_starting_place_Å": 0.64, "bader_charges_e": {"Al139": 2.58, "O141": -1.35, "O143": -1.37, "sum over the ligands": -0.88}, "gap_eV": {"r²SCAN+rVV10": 4.0, "HSE06-D3(BJ)": 5.26}, "dipole_e_Å": 0.34}, {"state": "the surface with 2 HCOO on its Al atom and 2 H on its O atoms", "formula": "Al₅₆C₂H₄O₈₈", "other_starts_relaxed_by_dft_lie_higher_by_eV": [0.42, 0.49, 0.72, 0.84], "bonded_neighbours_Å": {"Al139": "O126 1.81, O133 1.86, O141 1.86, O146 1.93, O118 1.96, O119 2.04", "H145": "O118 0.96", "H150": "O130 0.97"}, "bonds_that_tie_it_to_the_surface_Å": {"Al139": [1.81, 1.86, 1.96, 2.04]}, "ligands'_bonds_to_metal_atoms_Å": ["HCOO: O141–Al139 1.86, O143–Al140 1.83", "HCOO: O146–Al139 1.93, O148–Al104 2.05, O148–Al107 1.88"], "rise_from_its_starting_place_Å": 1.08, "bader_charges_e": {"Al139": 2.61, "O141": -1.36, "O143": -1.36, "O146": -1.32, "O148": -1.42, "sum over the ligands": -1.79}, "gap_eV": {"r²SCAN+rVV10": 4.49, "HSE06-D3(BJ)": 5.76}, "band_edges_from_the_vacuum_eV": {"r²SCAN+rVV10": {"highest_filled": -6.19, "lowest_empty": -1.7}, "HSE06-D3(BJ)": {"highest_filled": -6.96, "lowest_empty": -1.2}}, "dipole_e_Å": 0.24, "positions_Å": "Al104 10.79 2.01 11.40; Al107 11.70 4.72 11.65; O118 11.64 7.10 14.70; O119 9.67 8.17 12.79; O126 8.83 5.85 12.61; O130 7.70 3.14 12.61; O133 11.28 6.24 12.51; Al139 10.00 6.45 13.84; Al140 8.06 8.85 13.16; O141 9.02 6.90 15.36; C142 8.31 7.87 15.72; O143 7.93 8.83 14.99; H144 7.99 7.90 16.76; H145 11.67 7.66 15.47; O146 10.24 4.69 14.59; C147 10.33 3.65 13.92; O148 10.57 3.61 12.66; H149 10.17 2.68 14.40; H150 8.29 3.90 12.68"}, {"state": "HCOOH", "formula": "CH₂O₂", "bonded_neighbours_Å": {"H1": "O2 0.97"}, "bader_charges_e": {"H1": 0.59, "O4": -1.21}}]}, "run_times": ["r²SCAN+rVV10 relaxation in our DFT code, with the learned potential PET-MAD choosing the steps, 10 runs (140 to 150 atoms): 36 to 260 s each on 16 vCPUs (AMD EPYC, Intel Xeon).", "r²SCAN+rVV10 single point in our DFT code, with a search for lower electronic states, 10 runs (140 to 150 atoms): 47 to 124 s each on 16 vCPUs (AMD EPYC, Intel Xeon).", "search for low forms with the learned potential PET-MAD and D3(BJ), 6 runs (142 to 150 atoms): 1,678 to 5,034 s each on 16 vCPUs (AMD EPYC, Intel Xeon).", "search for low forms with the learned potential PET-MAD and D3(BJ) (140 atoms): 2,277 s on 32 vCPUs (Intel Xeon).", "rev-vdW-DF2 single point in our DFT code, with a search for lower electronic states, 3 runs (140 to 150 atoms): 32 to 65 s each on 16 vCPUs (AMD EPYC, Intel Xeon).", "RPBE single point in our DFT code, with a search for lower electronic states, 3 runs (140 to 150 atoms): 20 to 88 s each on 16 vCPUs (AMD EPYC, AMD EPYC 9755, Intel Xeon).", "HSE06-D3(BJ) single point in our DFT code, with a search for lower electronic states, 2 runs (140 to 145 atoms): 16 to 23 s each on one H200.", "ωB97M-V single point in our DFT code, with a search for lower electronic states, 2 runs (140 to 145 atoms): 20 to 35 s each on one H200.", "HSE06-D3(BJ) single point in our DFT code, with a search for lower electronic states (150 atoms): 251 s on 16 vCPUs (AMD EPYC).", "ωB97M-V single point in our DFT code, with a search for lower electronic states (150 atoms): 1,190 s on 16 vCPUs (Intel Xeon).", "search for a molecule's low forms with the learned potential OrbMol-v2 (5 atoms): 11 s on 8 vCPUs (AMD EPYC).", "r²SCAN+rVV10 relaxation of a molecule in our DFT code, with the learned potential OrbMol-v2 choosing the steps (5 atoms): 16 s on 16 vCPUs (AMD EPYC).", "r²SCAN+rVV10 single point of a molecule in our DFT code, with a search for lower electronic states (5 atoms): 40 s on 8 vCPUs (AMD EPYC).", "rev-vdW-DF2 single point of a molecule in our DFT code, with a search for lower electronic states (5 atoms): 21 s on 8 vCPUs (AMD EPYC).", "RPBE single point of a molecule in our DFT code, with a search for lower electronic states (5 atoms): 13 s on 8 vCPUs (AMD EPYC).", "HSE06-D3(BJ) single point of a molecule in our DFT code, with a search for lower electronic states (5 atoms): 28 s on 8 vCPUs (AMD EPYC).", "ωB97M-V single point of a molecule in our DFT code, with a search for lower electronic states (5 atoms): 72 s on 8 vCPUs (AMD EPYC)."]}